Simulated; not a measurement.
{"material": "BiI₃ on In₂Se₃-oct", "family": "stacked monolayers of unlike semiconductors", "design": {"first": "In2Se3-oct", "second": "BiI3"}, "what": "The band offsets of one monolayer on another. The barrier for an electron is the second sheet's conduction edge less the first's, and for a hole the first's valence edge less the second's. Where a sheet's two faces are of different elements, the one named last faces the other sheet. A polar sheet's free structure may be given either way up. No sheet's stability was tested. Structures are Cartesian, in Å.", "method": "Each free sheet is relaxed in r²SCAN+rVV10 within its structure type, after a rough relaxation in PBEsol. Its band edges against the vacuum are HSE06's, with r²SCAN's shift by spin–orbit coupling. A slightly strained common cell, relaxed in r²SCAN+rVV10, adds the dipole that joining makes. It stands for a twisted or incommensurate stack, on which the spacing and binding depend. The sheets' mixing of states and screening of each other are left out, as are excitons, and an alloy is one ordered cell. All is in VASP, without spin polarisation.", "check_against_measurements": {"summary": "No barrier for electrons was scored against a measurement in this family. Five between dichalcogenides of Mo, W or Pt were missed by 0.07 eV on average (Baranowski 2017, Li 2021, Catanzaro 2023, Zhao 2024, Zhang 2025). The one that was found for another sheet, from MoS₂ into BN, is converted from two measurements for holes that disagree (Xing 2020, Huberich 2026), and the calculation is 1.3 eV under their mean. The barrier for holes failed its check, mostly through doubtful measurements that it missed by up to 2.8 eV, as from WSe₂ into SnS₂ (Zribi 2019). It was 0.4 to 0.5 eV too small into BN from three dichalcogenides (Ulstrup 2019, Sushko 2020, Magorrian 2022), and 0.4 too large from MoSe₂ into PbI₂ (Xiao 2020). From WS₂ into GaS it is 0.97 eV, against 0.58 for stoichiometric GaS and 0.92 for a sulphur-poor film (Lu 2021). The least change below is a guess from those misses. No binding energy was checked.", "properties": {"barrier for electrons": {"bar": "unchecked", "least_change_taken_as_resolved": "0.6 eV"}}, "failed": {"barrier for holes": "an error in a change of 1.12 eV, against a bar of 0.35 and 1.07 for predicting no change, mostly through three doubtful measurements among nine"}}, "caution": "Some of these results are doubtful; see the notes after them.", "first": {"name": "In2Se3-oct", "formula": "In2Se3", "structure_type": "the polar α form, whose octahedral In is nearer the other sheet for oct, and whose tetrahedral In for tet", "edges_against_the_facing_vacuum_eV": {"r2SCAN": {"valence": -6.705, "conduction": -5.499}, "HSE06": {"valence": -6.989, "conduction": -5.432}, "HSE06_with_spin_orbit_shift": {"valence": -6.934, "conduction": -5.43}}, "edges_in_this_cell's_zone": ["Γ", "Γ"], "gap_eV": 1.504, "least_direct_gap_eV": 1.504, "vacuum_rise_from_far_to_facing_side_eV": 1.433, "before_relaxing": {"symbols": ["Se", "In", "Se", "In", "Se"], "cell": [[4.0348, 0.0, 0.0], [-2.0174, 3.494239, 0.0], [0.0, 0.0, 20.217328]], "positions": [[0.0, 0.0, 7.0], [0.0, 2.329493, 8.199109], [0.0, 2.329493, 10.819109], [2.0174, 1.164746, 12.018218], [0.0, 0.0, 13.217328]]}, "relaxed": {"symbols": ["Se", "In", "Se", "In", "Se"], "cell": [[4.032916, 0.0, 0.0], [-2.016458, 3.492607, 0.0], [0.0, 0.0, 20.744168]], "positions": [[0.0, 0.0, 7.0], [-0.0, 2.328405, 8.237844], [-0.0, 2.328405, 10.748834], [2.016458, 1.164202, 12.42927], [0.0, 0.0, 13.744168]]}}, "second": {"name": "BiI3", "formula": "BiI3", "structure_type": "a honeycomb of octahedra, like BiI₃", "edges_against_the_facing_vacuum_eV": {"r2SCAN": {"valence": -6.757, "conduction": -3.831}, "HSE06": {"valence": -7.041, "conduction": -3.775}, "HSE06_with_spin_orbit_shift": {"valence": -6.792, "conduction": -4.628}}, "edges_in_this_cell's_zone": ["0.28 Å⁻¹ from Γ", "Γ"], "gap_eV": 2.164, "least_direct_gap_eV": 2.33, "vacuum_rise_from_far_to_facing_side_eV": -0.0, "before_relaxing": {"symbols": ["I", "I", "I", "Bi", "I", "I", "Bi", "I"], "cell": [[7.455266, 0.0, 0.0], [-3.727633, 6.45645, 0.0], [0.0, 0.0, 17.396724]], "positions": [[1.242544, 2.15215, 7.0], [2.485089, 0.0, 10.396724], [4.970178, -0.0, 7.0], [0.0, 4.3043, 8.698362], [2.485089, 4.3043, 10.396724], [-2.485089, 4.3043, 7.0], [3.727633, 2.15215, 8.698362], [-1.242544, 2.15215, 10.396724]]}, "relaxed": {"symbols": ["I", "I", "I", "Bi", "I", "I", "Bi", "I"], "cell": [[7.569155, 0.0, 0.0], [-3.784578, 6.555081, 0.0], [0.0, 0.0, 17.616638]], "positions": [[1.27976, 2.216609, 7.0], [2.559519, 0.0, 10.616638], [5.009636, 0.0, 7.0], [0.0, 4.370054, 8.808319], [2.504818, 4.338472, 10.616638], [-2.504818, 4.338472, 7.0], [3.784578, 2.185027, 8.808319], [-1.27976, 2.216609, 10.616638]]}}, "alignment": "type II, with electrons in In₂Se₃-oct and holes in BiI₃, 1.45 eV apart", "barriers_from_first_into_second_eV": {"electron": 0.71, "hole": -0.051}, "stack": {"principal_strains": [[0.0207, 0.0207], [-0.0195, -0.0195]], "spacing_A": 3.596, "rigid_binding_meV_per_A2": 10.63, "rise_of_second_sheet_by_the_dipole_eV": -0.092, "before_relaxing": {"symbols": ["Se", "In", "Se", "In", "Se", "Se", "In", "Se", "In", "Se", "Se", "In", "Se", "In", "Se", "Se", "In", "Se", "In", "Se", "Se", "In", "Se", "In", "Se", "Se", "In", "Se", "In", "Se", "Se", "In", "Se", "In", "Se", "Se", "In", "Se", "In", "Se", "Se", "In", "Se", "In", "Se", "Se", "In", "Se", "In", "Se", "Se", "In", "Se", "In", "Se", "Se", "In", "Se", "In", "Se", "Se", "In", "Se", "In", "Se", "I", "I", "I", "Bi", "I", "I", "Bi", "I", "I", "I", "I", "Bi", "I", "I", "Bi", "I", "I", "I", "I", "Bi", "I", "I", "Bi", "I", "I", "I", "I", "Bi", "I", "I", "Bi", "I"], "cell": [[14.842604, 0.0, 0.0], [-7.421301, 12.854071, 0.0], [0.0, 0.0, 27.834806]], "positions": [[-3.425215, 11.865297, 7.0], [-1.712607, 10.217338, 8.237844], [-1.712607, 10.217338, 10.748834], [-3.996085, 9.558156, 12.42927], [-3.425215, 11.865297, 13.744168], [0.57087, 10.876522, 7.0], [2.283479, 9.228564, 8.237844], [2.283479, 9.228564, 10.748834], [0.0, 8.569381, 12.42927], [0.57087, 10.876522, 13.744168], [4.566956, 9.887747, 7.0], [6.279564, 8.239789, 8.237844], [6.279564, 8.239789, 10.748834], [3.996086, 7.580606, 12.42927], [4.566956, 9.887747, 13.744168], [8.563041, 8.898972, 7.0], [10.27565, 7.251014, 8.237844], [10.27565, 7.251014, 10.748834], [7.992172, 6.591832, 12.42927], [8.563041, 8.898972, 13.744168], [-2.283477, 7.910198, 7.0], [-0.570869, 6.26224, 8.237844], [-0.570869, 6.26224, 10.748834], [-2.854347, 5.603057, 12.42927], [-2.283477, 7.910198, 13.744168], [1.712609, 6.921423, 7.0], [3.425217, 5.273465, 8.237844], [3.425217, 5.273465, 10.748834], [1.141739, 4.614282, 12.42927], [1.712609, 6.921423, 13.744168], [5.708694, 5.932648, 7.0], [7.421303, 4.28469, 8.237844], [7.421303, 4.28469, 10.748834], [5.137824, 3.625508, 12.42927], [5.708694, 5.932648, 13.744168], [9.70478, 4.943874, 7.0], [11.417388, 3.295915, 8.237844], [11.417388, 3.295915, 10.748834], [9.13391, 2.636733, 12.42927], [9.70478, 4.943874, 13.744168], [-1.141738, 3.955099, 7.0], [0.57087, 2.307141, 8.237844], [0.57087, 2.307141, 10.748834], [13.129996, 1.647958, 12.42927], [-1.141738, 3.955099, 13.744168], [2.854347, 2.966324, 7.0], [4.566955, 1.318366, 8.237844], [4.566955, 1.318366, 10.748834], [2.283477, 0.659183, 12.42927], [2.854347, 2.966324, 13.744168], [6.850433, 1.977549, 7.0], [8.563041, 0.329591, 8.237844], [8.563041, 0.329591, 10.748834], [-1.141738, 12.52448, 12.42927], [6.850433, 1.977549, 13.744168], [10.846518, 0.988775, 7.0], [5.137826, 12.194888, 8.237844], [5.137826, 12.194888, 10.748834], [2.854348, 11.535705, 12.42927], [10.846518, 0.988775, 13.744168], [0.0, 0.0, 7.0], [-5.708693, 11.206113, 8.237844], [-5.708693, 11.206113, 10.748834], [6.850433, 10.546931, 12.42927], [0.0, 0.0, 13.744168], [-2.145889, 4.423725, 20.834806], [10.187192, 4.423726, 17.218168], [8.986063, 2.34331, 20.834806], [0.31, 4.45469, 19.026487], [-0.944761, 2.34331, 17.218168], [1.511129, 6.597036, 20.834806], [11.441953, 2.312345, 19.026487], [-0.891128, 6.597036, 17.218168], [5.275412, 4.423725, 20.834806], [2.76589, 4.423726, 17.218168], [1.564761, 2.34331, 20.834806], [7.731302, 4.45469, 19.026487], [6.47654, 2.34331, 17.218168], [8.932431, 6.597036, 20.834806], [4.020651, 2.312345, 19.026487], [6.530174, 6.597036, 17.218168], [-5.85654, 10.850761, 20.834806], [6.476542, 10.850761, 17.218168], [5.275413, 8.770346, 20.834806], [-3.40065, 10.881726, 19.026487], [-4.655412, 8.770345, 17.218168], [5.221779, 0.17, 20.834806], [7.731302, 8.73938, 19.026487], [2.819523, 0.17, 17.218168], [1.564762, 10.850761, 20.834806], [-0.94476, 10.850761, 17.218168], [-2.145889, 8.770346, 20.834806], [4.020652, 10.881726, 19.026487], [2.76589, 8.770345, 17.218168], [12.643081, 0.17, 20.834806], [0.31, 8.73938, 19.026487], [10.240825, 0.17, 17.218168]]}, "relaxed": {"symbols": ["Se", "In", "Se", "In", "Se", "Se", "In", "Se", "In", "Se", "Se", "In", "Se", "In", "Se", "Se", "In", "Se", "In", "Se", "Se", "In", "Se", "In", "Se", "Se", "In", "Se", "In", "Se", "Se", "In", "Se", "In", "Se", "Se", "In", "Se", "In", "Se", "Se", "In", "Se", "In", "Se", "Se", "In", "Se", "In", "Se", "Se", "In", "Se", "In", "Se", "Se", "In", "Se", "In", "Se", "Se", "In", "Se", "In", "Se", "I", "I", "I", "Bi", "I", "I", "Bi", "I", "I", "I", "I", "Bi", "I", "I", "Bi", "I", "I", "I", "I", "Bi", "I", "I", "Bi", "I", "I", "I", "I", "Bi", "I", "I", "Bi", "I"], "cell": [[14.842604, 0.0, 0.0], [-7.421301, 12.854071, 0.0], [0.0, 0.0, 27.949504]], "positions": [[-3.425392, 11.863619, 7.002068], [-1.710679, 10.216383, 8.19705], [-1.712166, 10.214744, 10.717389], [-4.000147, 9.555938, 12.386997], [-3.417173, 11.856124, 13.66381], [0.571537, 10.876038, 7.000851], [2.282761, 9.227765, 8.196563], [2.282677, 9.228126, 10.717177], [0.000674, 8.567348, 12.386796], [0.583046, 10.877946, 13.664333], [4.566532, 9.888181, 7.001857], [6.27935, 8.238821, 8.194031], [6.278421, 8.24007, 10.714571], [3.989952, 7.582322, 12.375209], [4.566012, 9.886564, 13.668967], [8.563435, 8.899409, 7.001933], [10.27658, 7.25161, 8.197648], [10.277237, 7.2543, 10.716909], [7.982872, 6.599058, 12.372241], [8.549096, 8.898413, 13.664724], [-2.283668, 7.910428, 7.001261], [-0.570576, 6.263958, 8.196634], [-0.568526, 6.263486, 10.717051], [-2.852228, 5.610065, 12.369159], [-2.286346, 7.913871, 13.671781], [1.71296, 6.920881, 7.001279], [3.424417, 5.273223, 8.197453], [3.422241, 5.273476, 10.717281], [1.14383, 4.613973, 12.386916], [1.7134, 6.91869, 13.674013], [5.707043, 5.931614, 7.000583], [7.420839, 4.284358, 8.195349], [7.419799, 4.286106, 10.711989], [5.133389, 3.619639, 12.369537], [5.694795, 5.92221, 13.650681], [9.703976, 4.946032, 7.000555], [11.417094, 3.296547, 8.192346], [11.419592, 3.297074, 10.710443], [9.13913, 2.639871, 12.36215], [9.695739, 4.956665, 13.637984], [-1.140283, 3.956145, 7.00092], [0.571038, 2.308379, 8.197649], [0.571111, 2.308384, 10.719237], [13.140001, 1.65322, 12.377652], [-1.144209, 3.967697, 13.662397], [2.85331, 2.966728, 7.001128], [4.567459, 1.318686, 8.193113], [4.565583, 1.317309, 10.711862], [2.284363, 0.651087, 12.380979], [2.857443, 2.950361, 13.659021], [6.851942, 1.977029, 7.0], [8.563479, 0.329029, 8.196261], [8.564738, 0.326758, 10.713338], [-1.139081, 12.514503, 12.366235], [6.859582, 1.967412, 13.633402], [10.847165, 0.987914, 7.000563], [5.136711, 12.19519, 8.197898], [5.137767, 12.193857, 10.719561], [2.859129, 11.536379, 12.38053], [10.854752, 1.005936, 13.645917], [0.000136, -9e-06, 7.005093], [-5.708637, 11.205291, 8.198635], [-5.708902, 11.205304, 10.720763], [6.84639, 10.550007, 12.385383], [0.001542, 0.002538, 13.676829], [-2.162828, 4.450178, 20.943679], [10.213015, 4.434578, 17.27744], [8.969582, 2.314524, 20.947731], [0.310178, 4.454744, 19.089969], [-0.929529, 2.301084, 17.25695], [1.539278, 6.598796, 20.941083], [11.446114, 2.310978, 19.104628], [-0.917527, 6.591662, 17.236883], [5.259502, 4.455044, 20.948183], [2.779189, 4.468958, 17.26145], [1.544294, 2.317993, 20.94843], [7.730312, 4.457156, 19.114698], [6.482266, 2.327388, 17.280007], [8.966898, 6.601468, 20.948468], [4.014783, 2.312063, 19.102421], [6.515879, 6.607006, 17.259155], [-5.871278, 10.881322, 20.948345], [6.496805, 10.875167, 17.241142], [5.264178, 8.738533, 20.943561], [-3.402547, 10.880144, 19.092564], [-4.626859, 8.74649, 17.250672], [5.252686, 0.173235, 20.943091], [7.732253, 8.742785, 19.096755], [2.781569, 0.183146, 17.252309], [1.54847, 10.873761, 20.941033], [-0.943833, 10.873765, 17.243269], [-2.161119, 8.744863, 20.941071], [4.023403, 10.880341, 19.093694], [2.775457, 8.749071, 17.235782], [12.676391, 0.161155, 20.949504], [0.311426, 8.737923, 19.089289], [10.197471, 0.152492, 17.276349]]}}, "notes_on_the_results": {"warnings": ["One barrier is too near zero for this method to settle the type of alignment."]}, "run_times": ["r²SCAN+rVV10 relaxation of a free sheet in VASP, on 8×8 k-points (5 atoms): 721 s on 16 vCPUs (AMD EPYC).", "r²SCAN and HSE06 bands of a free sheet in VASP, on 12×12 k-points (5 atoms): 525 s on 16 vCPUs (Intel Xeon).", "r²SCAN bands of a free sheet with spin–orbit coupling in VASP, on 24×24 k-points (5 atoms): 746 s on 16 vCPUs (AMD EPYC).", "r²SCAN+rVV10 relaxation of a free sheet in VASP, on 5×5 k-points (8 atoms): 1,596 s on 16 vCPUs (Intel Xeon).", "r²SCAN and HSE06 bands of a free sheet in VASP, on 6×6 k-points (8 atoms): 216 s on 60 vCPUs (AMD EPYC).", "r²SCAN bands of a free sheet with spin–orbit coupling in VASP, on 6×6 k-points (8 atoms): 369 s on 60 vCPUs (Intel Xeon).", "r²SCAN+rVV10 search for the stack's spacing in VASP, on 2×2 k-points (97 atoms): 5,037 s on 60 vCPUs (AMD EPYC).", "r²SCAN+rVV10 relaxation of the stack in VASP, on 2×2 k-points (97 atoms): 6,319 s on 60 vCPUs (AMD EPYC).", "r²SCAN+rVV10 energy and dipole of the stack in VASP, on 2×2 k-points (97 atoms): 2,335 s on 60 vCPUs (Intel Xeon).", "r²SCAN+rVV10 energy and dipole of the stack's lower sheet in VASP, on 2×2 k-points (65 atoms): 1,136 s on 60 vCPUs (Intel Xeon).", "r²SCAN+rVV10 energy and dipole of the stack's upper sheet in VASP, on 2×2 k-points (32 atoms): 647 s on 60 vCPUs (AMD EPYC)."]}